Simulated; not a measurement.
{"formula": "Ba3Ca2Si2N6", "space_group": "C2/c", "property": "spin–orbit splittings at the band edges", "method": {"name": "r²SCAN with spin–orbit coupling", "program": "dft", "known_error": "In our tests on 11 semiconductors with no atom heavier than tellurium, r²SCAN's split-off energies were typically 5% under the measured ones (in Carrier and Wei, arXiv:cond-mat/0403409), while its gaps are usually too narrow, and its spin splittings have had only one test against measurement (Sakano et al., arXiv:1205.3005)."}, "notes": ["The bands, and so the gap, were made self-consistent with spin–orbit coupling, with no atom moved.", "The crystal has an inversion, which with time reversal keeps every level twofold, so no band's spins are split.", "Coordinates of k are in the reciprocal axes of the conventional cell.", "The remaining notes are on the crystal's structure and ground state.", "The gap in r²SCAN is typically 20 to 30% too narrow, by our tests."], "values": {"r²SCAN_gap_without_the_coupling_eV": 1.98, "r²SCAN_gap_with_the_coupling_eV": 1.99, "valence_top_at": "zone-boundary point k = (1, 0, 0)", "conduction_bottom_at": "Γ", "valence_spin_splitting_meV": 0, "valence_spin_splitting_coefficient_α_eV_Å": 0, "conduction_spin_splitting_meV": 0, "conduction_spin_splitting_coefficient_α_eV_Å": 0}, "structure": {"cell": {"a": 10.059, "b": 6.834, "c": 13.287, "beta": 101.49}, "sites": [["Ba", "4e", 0, 0.0964, 0.25], ["Ba", "8f", 0.0599, 0.2373, 0.9923], ["Ca", "8f", 0.152, 0.4405, 0.7173], ["Si", "8f", 0.2209, 0.3511, 0.4205], ["N", "8f", 0.0637, 0.4535, 0.3707], ["N", "8f", 0.1671, 0.1037, 0.6614], ["N", "8f", 0.2125, 0.0908, 0.4462]], "relaxed_in": "r²SCAN", "starting_structure": "a calculated one from the Materials Project"}, "ground_state": {"method": "r²SCAN", "program": "dft", "energy_above_hull_meV_per_atom": 0, "magnetic_order": "none"}, "notes_on_the_results": {"notes": ["Without the coupling, neither edge is a threefold level that lies clear of the other bands, so no split-off energy is given."]}, "run_times": {"this_property": ["r²SCAN+SOC single point with band energies (26 atoms, 24 k-points, with a search for the band edges): 17 min on 16 vCPUs (Intel Xeon)."]}}